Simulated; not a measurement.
{"formula": "Li2YNpF8", "space_group": "I-4", "property": "band gap", "method": {"name": "HSE06, without phonons or spin–orbit coupling", "program": "dft", "known_error": "We have no test on such magnets, and in our tests on four magnetic dioxides of actinides HSE06 missed the measured gap by 0.3 eV on average."}, "notes": ["The least direct gap is taken within one spin.", "Spin–orbit coupling, which is left out, splits a partly filled f shell, and may change this gap markedly.", "Coordinates of k are in the reciprocal axes of the conventional cell.", "The remaining notes are on the crystal's structure and ground state.", "A partly filled 5f shell has several states in r²SCAN, and a calculation can end in one that is up to 0.1 eV per atom above the lowest, with another gap and another ranking of the magnetic orders.", "The ground state's moments on neptunium are the spins alone, without the orbital moments that spin–orbit coupling brings. The real moments on neptunium, and their order, may be quite different, or they may vanish.", "r²SCAN puts the filled 5f levels of neptunium too high and the empty ones too low, so the real gap may be much wider than r²SCAN's, as it was by 1.5 to 2 eV in our tests of three dioxides.", "r²SCAN can choose the wrong magnetic order, or give one to a crystal that really has none."], "caution": "The crystal's structure or ground state is in some doubt; see the notes after the results.", "values": {"band_gap_eV": 4.06, "gap_type": "indirect, but nearly direct", "valence_top_at": "zone-boundary point k = (0, 0, 1)", "conduction_bottom_at": "zone-boundary point k = (0.5, 0.5, 0)", "least_direct_gap_eV": 4.07, "least_direct_gap_at": "zone-boundary point k = (0.5, 0.5, 0)", "band_gap_with_spin_orbit_eV": null}, "structure": {"cell": {"a": 5.228, "c": 11.128}, "sites": [["Li", "2a", 0, 0, 0], ["Li", "2c", 0, 0.5, 0.25], ["Y", "2b", 0, 0, 0.5], ["Np", "2d", 0, 0.5, 0.75], ["F", "8g", 0.149, 0.2233, 0.3353], ["F", "8g", 0.1691, 0.7233, 0.9241]], "relaxed_in": "r²SCAN", "starting_structure": "a calculated one from the Alexandria database"}, "ground_state": {"method": "r²SCAN", "program": "dft", "energy_above_hull_meV_per_atom": 31, "band_gap_eV": 2.05, "band_gap_with_spin_orbit_eV": 1.88, "magnetic_order": "ferromagnetic", "kind_of_order_is_decided_in_this_method": false}, "notes_on_the_results": {"notes": ["Both edges belong to the majority spin.", "HSE06 with spin–orbit coupling isn't set up here for magnets. The change that the coupling makes in r²SCAN would leave a gap of 3.89 eV, but what it does to this partly filled shell there needn't hold in HSE06.", "The remaining notes are on the crystal's structure and ground state.", "The magnetic order is undecided, since the lowest states are too close to rank with confidence.", "A distortion to a lower symmetry strains the crystal by up to 0.8% and shifts atoms by up to 0.04 Å, which is averaged out in the structure that is given."]}, "run_times": {"this_property": ["HSE06 single point with band energies, 2 runs (12 atoms, 48 k-points, bands at 4 k-points, spin-polarised): 3.7 to 6.9 min each on 16 vCPUs (Intel Xeon).", "PBEsol+U single point, 2 runs (12 atoms, 3×3×3 k-mesh, spin-polarised): 19 to 59 s each on 4 vCPUs (Intel Xeon).", "PBEsol+U search for the lowest filling of the orbitals (12 atoms, 3×3×3 k-mesh, spin-polarised, light settings): 1.7 min on 4 vCPUs (Intel Xeon).", "Together these used 3.0 vCPU-hours."]}}